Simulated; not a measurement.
{"material": "amorphous Al₅₅Ca₂₆Si₁₉ oxide", "nominal_atomic_percent": {"Al": 22.31, "Ca": 10.55, "O": 59.43, "Si": 7.71}, "how_its_cells_were_made": "The learned potential PET-MAD-S 1.6 cooled 6 melts of about 99 atoms (starting temperature 3600 to 4200 K) at 79 to 92 K/ps, with its pressure corrected to DFT's, to 45% of their starting temperature, and then to 300 K in a few ps. VASP, in r²SCAN+rVV10 without spin, then relaxed each glass's atoms and volume at 0 K. Springs kept the hot anions from pairing. So fast a quench leaves more disorder than a real glass has, and the composition may really crystallise or unmix.", "cell": "Number 4 of 6. One cell's values scatter about the glass's.", "atoms_in_the_cell": {"Al": 22, "Ca": 11, "O": 60, "Si": 8}, "structure": {"method": "A learned potential's quench, last relaxed in r²SCAN+rVV10 by our DFT code.", "cubic_cell_side_angstrom": 10.71, "positions_angstrom": {"Al": [[3.07, 3.78, 6.63], [7.38, 2.36, 10.29], [0.73, 10.69, 10.2], [5.23, 7.91, 1.89], [7.26, 5.18, 5.41], [8.46, 10.67, 9.82], [7.57, 5.87, 2.92], [1.82, 5.26, 1.58], [1.91, 8.19, 2.85], [6.76, 7.91, 6.05], [4.25, 8.15, 4.56], [0.86, 7.7, 0.45], [5.64, 10.7, 0.7], [4.56, 5.23, 3.33], [3.56, 8.99, 9.86], [2.33, 5.9, 4.88], [3.82, 6.42, 0.09], [2.62, 3.27, 3.63], [7.74, 8.81, 1.61], [9.59, 5.08, 0.69], [0.99, 1.52, 7.26], [8.43, 2.92, 2.8]], "Ca": [[3.37, 1.46, 9.19], [8.73, 3.35, 7.8], [1.47, 5.04, 8.85], [9.91, 7.93, 4.43], [3.0, 0.15, 1.92], [7.04, 10.36, 4.19], [1.77, 9.05, 7.52], [4.39, 6.47, 7.38], [5.85, 2.43, 5.11], [10.24, 10.64, 2.33], [6.81, 7.37, 9.61]], "O": [[2.73, 1.49, 3.71], [1.29, 3.52, 4.9], [2.09, 2.81, 7.72], [6.75, 3.54, 9.14], [1.82, 0.46, 6.09], [5.95, 8.36, 4.56], [10.57, 8.7, 6.6], [3.82, 10.06, 8.27], [0.27, 7.19, 9.53], [1.44, 7.27, 4.3], [8.83, 1.81, 9.55], [10.32, 2.3, 6.51], [6.53, 6.28, 6.57], [1.78, 9.26, 10.39], [4.39, 3.57, 2.52], [6.83, 3.01, 1.16], [8.69, 7.59, 8.13], [8.83, 10.21, 8.16], [0.21, 6.03, 1.28], [8.34, 6.29, 4.46], [9.4, 3.48, 4.2], [4.37, 3.93, 7.95], [4.07, 6.41, 4.74], [4.64, 3.04, 10.51], [1.43, 3.44, 2.04], [0.44, 8.6, 1.92], [4.79, 8.04, 0.14], [4.71, 6.2, 1.86], [1.6, 9.92, 3.65], [10.61, 3.76, 10.67], [6.29, 4.99, 3.83], [6.1, 9.55, 1.96], [6.75, 0.71, 10.3], [8.16, 8.93, 5.91], [9.9, 10.38, 0.11], [8.7, 5.96, 10.14], [7.37, 1.76, 3.56], [5.82, 8.6, 7.45], [3.17, 7.38, 9.09], [2.69, 5.02, 0.04], [2.39, 7.14, 1.3], [5.37, 0.25, 6.11], [0.16, 1.25, 4.22], [2.62, 5.1, 3.27], [7.07, 7.2, 1.88], [2.41, 5.44, 6.61], [3.84, 3.58, 5.07], [9.73, 2.15, 1.79], [1.28, 1.33, 0.58], [5.19, 5.64, 9.72], [8.65, 9.33, 2.98], [8.52, 4.67, 2.02], [10.07, 5.25, 7.99], [1.14, 0.47, 8.61], [3.65, 8.82, 6.07], [4.97, 1.25, 1.76], [3.75, 8.62, 2.93], [7.75, 9.1, 10.61], [4.06, 10.5, 10.69], [7.31, 3.66, 6.15]], "Si": [[10.57, 2.75, 4.94], [9.64, 6.49, 8.89], [0.38, 2.66, 1.06], [5.25, 4.08, 9.31], [4.74, 9.75, 6.95], [1.64, 0.56, 4.51], [9.13, 8.96, 7.24], [5.23, 2.79, 1.38]]}}, "density": {"method": "The volume that VASP's r²SCAN+rVV10 gave after the learned potential's quench.", "known_error": "It was 4% from the measured density (root mean square) in 45 oxide glasses and dense films.", "g_per_cm3": 3.0}, "thermal_conductivity": {"method": "Calculated by the harmonic theory of Allen and Feldman, in r²SCAN+rVV10 without spin, by our plane-wave PAW DFT code. That relaxed the cell's atoms again at its volume, to 0.003 eV/Å, and found its force constants by perturbation theory, at 500 eV and Γ. They were interpolated to 4×4×4 wavevectors, with the long-ranged forces of the Born charges. A mode's diffusivity sums its couplings to the others by the heat flux, and we gave that sum's delta function a Gaussian's standard deviation of 1.4 meV, which is four spacings of the lower half of the modes. The modes have Bose–Einstein statistics, and the structure is frozen at every temperature. Anharmonicity, the long free paths of sound waves, any electrons' heat and a film's interfaces are left out.", "known_error": "It usually reads low, and it failed its check on films. For about 55 bulk oxide glasses at room temperature, it gave a median 0.8 of the measured value, and 0.65 to 1.1 for eight in ten. About a quarter of those were measured as diffusivities, which we multiplied by our own heat capacities. For 19 oxide and nitride films the median was 0.8 too, but that range was 0.5 to 1.6, and it predicted the changes between one laboratory's films no better than assuming none. In–Zn and In–Ga–Zn oxides read 0.45 to 0.75, and no oxide of Hf or Zr could be checked. Other temperatures are nearly unchecked, and the cold values can be much lower still, as Si₃N₄'s was at 100 K.", "cautions": ["Some of these results are doubtful; see the notes after them."], "at_300_k_w_per_m_k": 1.08, "along_x_y_and_z_at_300_k_w_per_m_k": [0.968, 1.16, 1.1], "by_temperature_w_per_m_k": {"100 K": 0.495, "150 K": 0.722, "200 K": 0.882, "250 K": 0.996, "300 K": 1.08, "400 K": 1.18, "500 K": 1.24, "600 K": 1.28}, "notes_on_the_results": {"cautions": ["In this cell, some interpolated modes away from Γ are imaginary, and are left out."]}}, "dielectric_response": {"method": "Perturbation theory in r²SCAN+rVV10 by our DFT code, on a shifted 2×2×2 mesh, with the ions' part from the harmonic modes at Γ. One soft mode can dominate that part in a cell.", "known_error": "These weren't themselves checked against measurements. In 356 oxide cells both constants were a median 2% above those of a method in VASP, whose static constant erred by about 25% against measured oxides. That one was 1.6 to 1.8 times too high for five of nine films with much La or Zr, and only 0.4 to 0.6 of the four highest measured constants, those of Nb₂O₅, SrTa₂O₆, LaLuO₃ and a bismuth borate.", "electronic_dielectric_constant": 2.79, "static_dielectric_constant": 9.19, "mean_born_charges_e": {"Al": 2.7, "Ca": 2.37, "O": -1.83, "Si": 3.07}}, "run_times": ["r²SCAN+rVV10 relaxation, perturbation theory with a field and Allen–Feldman sums in our DFT code (101 atoms): 454 s on 16 vCPUs (AMD EPYC)."]}